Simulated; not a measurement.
{"formula": "Ba5Ga6", "space_group": "P6_3/mcm", "property": "band gap", "method": {"name": "HSE06, without phonons or spin–orbit coupling", "program": "dft", "known_error": "In our tests HSE06 closed several narrow gaps, of up to 0.3 eV, and an optical one of 0.75 eV. A zero can also be false where the real crystal has a lower symmetry."}, "caution": "The crystal's structure or ground state is in some doubt; see the notes after the results.", "values": {"band_gap_eV": 0.0, "sizes_of_the_largest_moments_within_atomic_spheres_μB": {"Ba": 0.12}}, "structure": {"cell": {"a": 7.801, "c": 14.425}, "sites": [["Ba", "4d", "1/3", "2/3", 0], ["Ba", "6g", 0.3499, 0, 0.25], ["Ga", "12k", 0.1986, 0, 0.5767]], "relaxed_in": "r²SCAN", "starting_structure": "a calculated one from the Materials Project"}, "ground_state": {"method": "r²SCAN", "program": "dft", "energy_above_hull_meV_per_atom": 0, "band_gap_eV": 0.0, "magnetic_order": "ferromagnetic", "kind_of_order_is_decided_in_this_method": false}, "notes_on_the_results": {"notes": ["The valence and conduction bands overlap, by at least 0.41 eV.", "It isn't counted as a half-metal in HSE06: the minority spin has a gap of 0.31 eV, but the Fermi level lies at or beyond its upper edge.", "The remaining notes are on the crystal's structure and ground state.", "The crystal's relaxation began in space group Pm with 22 atoms in the primitive cell, and ended within 0.03 Å of the higher symmetry of space group P6_3/mcm.", "The magnetic order is undecided, since a rougher run with opposed spins, which are slight within the atomic spheres, ended near or below parallel spins and wasn't followed up. DFT often gives a metal weak moments that the real one lacks, so this one's may not be real."]}, "run_times": {"this_property": ["HSE06 single point with band energies (22 atoms, 12 k-points, bands at 10 k-points, spin-polarised): 3.9 min on 32 vCPUs (Intel Xeon)."]}}